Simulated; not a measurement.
{"formula": "Y6AgAl", "space_group": "I4/mmm", "property": "relaxed structure and formation energy", "method": {"name": "r²SCAN", "program": "dft", "known_error": "On alloys and other crystals with few anions or none in our tests, it missed measured formation enthalpies by 0.05 eV per atom and volumes by 1.5% on average. Its competing phases and elements may have used any of our builds. Put on one zero, their energies agreed within 0.13 meV per atom in nine of ten, but about one magnetic run in fifty ended in another state."}, "notes": ["A learned potential took the relaxation's first steps, and DFT finished it. No distortion of lower symmetry was looked for, except any that an order of spins or orbitals brings, so the crystal may be unstable against one.", "The hull is built from a list of measured and predicted phases of these elements, in the same method. Most of those were relaxed by a learned potential and then loosely by DFT, which in a few left the potential's cell as it was.", "In our tests the cohesive energies of 22 transition metals missed by 0.4 eV per atom on average, and a compound carries its elements' errors in proportion.", "The states at the Fermi level are averaged over about 0.1 eV.", "A label such as Y1 counts that element's sites, in the structure's order.", "The formation energy is relative to hcp Y (ferromagnetic in r²SCAN, unlike the real metal; the moments lower that metal by about 40 meV per Y atom), fcc Ag and fcc Al.", "Our list of phases has no other structure of this formula, so none was compared."], "caution": "Some of these results are doubtful; see the notes after them.", "structure": {"cell": {"a": 5.261, "c": 16.569}, "sites": [["Y", "4e", 0, 0, 0.2524], ["Y", "8g", 0, 0.5, 0.1069], ["Ag", "2a", 0, 0, 0], ["Al", "2b", 0, 0, 0.5]], "relaxed_in": "r²SCAN", "before_relaxation": {"source": "a calculated one from the Alexandria database", "space_group": "I4/mmm", "cell": {"a": 5.077, "c": 17.735}, "sites": [["Y", "4e", 0, 0, 0.2521], ["Y", "8g", 0, 0.5, 0.1058], ["Ag", "2a", 0, 0, 0], ["Al", "2b", 0, 0, 0.5]]}}, "values": {"formation_energy_eV_per_atom": -0.164, "energy_above_hull_meV_per_atom": 44, "cohesive_energy_eV_per_atom": 4.06, "band_gap_eV": 0.0, "states_at_fermi_level_per_eV_per_atom": 0.57, "unenhanced_sommerfeld_coefficient_mJ_per_K2_per_mol_of_atoms": 1.33, "density_g_per_cm3": 4.84, "volume_Å3_per_atom": 28.66, "magnetic_order": "antiferromagnetic", "kind_of_order_is_decided_in_this_method": true, "net_moment_μB_per_formula_unit": 0.0, "dimensions_of_bonding": 3, "is_polar": false, "nearest_neighbours_Å": {"Y–Ag": 3.17, "Y–Al": 3.17, "Y–Y": 3.51}, "neighbours": {"Y1": "12 Y (4 at 3.51, 4 at 3.57 and 4 at 3.72 Å)", "Y2": "2 Ag at 3.17 Å, 2 Al at 3.17 Å and 9 Y at 3.51 to 3.72 Å", "Ag": "8 Y at 3.17 Å [cube]", "Al": "8 Y at 3.17 Å [cube]"}, "shortest_distances_of_other_pairs_Å": {"Ag–Al": 3.72}, "lowest_mixture_of_other_formulas": [{"formula": "Y2Ag", "space_group": "Pnma", "share_of_atoms": 0.375, "formation_energy_eV_per_atom": -0.221, "structure_is_by_analogy": true}, {"formula": "Y2Al", "space_group": "Pnma", "share_of_atoms": 0.375, "formation_energy_eV_per_atom": -0.336, "structure_is_from": "the Materials Project"}, {"formula": "Y", "share_of_atoms": 0.25}], "energy_above_that_mixture_meV_per_atom": 44}, "notes_on_the_results": {"notes": ["DFT often gives a metal weak moments that the real one lacks, so this one's may not be real."]}, "run_times": {"relaxation_and_ground_state": ["The learned potential PET-MAD, first guess at the structure, which DFT may not use (8 atoms): 9 s on 4 vCPUs (Intel Xeon).", "r²SCAN single point, 28 runs (8 atoms): from 9 s (243 k-points, light settings) to 76 s (243 k-points, spin-polarised, light settings) on 4 vCPUs (AMD EPYC), summing to 19 min.", "r²SCAN single point, 12 runs (16 atoms, spin-polarised): from 13 s to 68 s (both of those: 128 k-points, light settings) on 16 vCPUs (AMD EPYC), summing to 7.4 min.", "r²SCAN relaxation, 6 runs (spin-polarised): from 14 s (8 atoms, 200 k-points, 5 steps) to 80 s (16 atoms, 200 k-points, 4 steps) on 16 vCPUs (AMD EPYC), summing to 4.3 min.", "r²SCAN single point with band energies (16 atoms, 200 k-points, bands at 78 k-points, spin-polarised): 34 s on 16 vCPUs (AMD EPYC).", "Together these used 4.6 vCPU-hours."]}}